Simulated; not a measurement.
{"formula": "CaMnO2Cl", "space_group": "C2/m", "property": "orbital make-up of the electronic states", "method": {"name": "r²SCAN+U (U = 1.7 eV on Mn), with Löwdin's projections of the states", "program": "our DFT code", "known_error": "In our tests on eleven compounds of Cr to Ni, VASP's U, which acts on other orbitals than our DFT code's, gave the d states 1 to 9 points more of the valence edge, in one made the lowest empty state another band's, and moved the d states' centre up by up to 0.4 eV and the anion's p down by up to 0.6 in the five where those were compared, while another choice of orbitals often changes a share by 10 to 60% of itself."}, "notes": ["Our DFT code projects the states on free atoms' orbitals, made orthogonal by Löwdin's method, and our own script averages over energy, so counts and shares are approximate.", "A shell's centre is the mean energy of the middle 80% of its filled states, over all its element's atoms, and its marks are the means around their 10% and 90% points. Its count includes its share of the bonds, so a formally empty shell has one too.", "What a shell has below the lowest energy that is counted, as in the 2s bands of N, O and F, is left out, so its count can be short.", "Energies are from the valence-band top, and states are counted down to −12 eV. A shell may have gaps between its marks, so its centre is a mean and needn't be a level. Weight in a distant band can pull a mark far out, and the centre too.", "The U lowers the filled states of the shell that it acts on and raises the empty ones, so these figures depend on its size.", "The shares of the highest filled and the lowest empty state are means over any states that are degenerate with them. Those within 0.3 eV can differ, since a flatter band nearby can outweigh that state.", "The rest of the states lies in shells that aren't named, such as most elements' outer s, or in no orbital, as between the atoms. Most metals' empty p shells aren't projected on, so their neighbours' counts and shares take in part of that weight.", "The empty d shell of Ca is projected on for the shares, and not for the counts.", "The d shell of Ca is wide enough to take in part of the neighbours' states, so its weight in the filled states can be too high.", "The remaining notes are on the crystal's structure and ground state.", "In our tests on oxides, the gap in r²SCAN with a U missed measured ones by 0.5 eV on average, and was about as often too wide as too narrow.", "r²SCAN+U can choose the wrong magnetic order, or give one to a crystal that really has none."], "caution": "The crystal's structure or ground state is in some doubt; see the notes after the results.", "values": {"filled_shells": {"Mn 3d": {"electrons_per_atom": 4.9, "centre_eV": -3.31, "lower_mark_eV": -5.4, "upper_mark_eV": -0.7}, "O 2p": {"electrons_per_atom": 5.2, "centre_eV": -2.99, "lower_mark_eV": -5.2, "upper_mark_eV": -1.0}, "Cl 3p": {"electrons_per_atom": 5.8, "centre_eV": -2.63, "lower_mark_eV": -3.7, "upper_mark_eV": -1.9}}, "shares_within_0.3_eV_of_the_valence_band_top_percent": {"O 2p": 49, "Mn 3d": 41, "Cl 3p": 4, "Ca 3d": 2, "the rest": 4}, "shares_within_0.3_eV_of_the_conduction_band_bottom_percent": {"Mn 3d": 57, "O 2p": 30, "Ca 3d": 1, "Cl 3p": 1, "the rest": 11}, "shares_of_the_highest_filled_state_percent": {"O 2p": 49, "Mn 3d": 40, "Cl 3p": 4, "Ca 3d": 2, "the rest": 4}, "shares_of_the_lowest_empty_state_percent": {"Mn 3d": 58, "O 2p": 27, "Ca 3d": 2, "Cl 3p": 1, "the rest": 12}}, "structure": {"cell": {"a": 9.826, "b": 3.803, "c": 8.922, "beta": 103.35}, "sites": [["Ca", "4i", 0.1034, 0, 0.2939], ["Mn", "4i", 0.3525, 0, 0.9755], ["O", "4i", 0.1947, 0, 0.0682], ["O", "4i", 0.4746, 0, 0.8424], ["Cl", "4i", 0.1641, 0, 0.6212]], "relaxed_in": "r²SCAN+U (U = 1.7 eV on Mn)", "starting_structure": "a calculated one, made by putting other elements into a structure from the Materials Project or the Crystallography Open Database and relaxing it with the learned potential PET-OMat"}, "ground_state": {"method": "r²SCAN+U", "program": "our DFT code", "energy_above_hull_meV_per_atom": 13, "magnetic_order": "antiferromagnetic"}, "notes_on_the_results": {"notes": ["The remaining notes are on the crystal's structure and ground state.", "The electrons with a U may settle in several states, and this is the lowest that a search found in this cell."]}, "run_times": {"this_property": ["Our DFT code, r²SCAN+U single point with density of states, 2 runs (10 atoms, 147 k-points, 1,792-point k-mesh for the density of states, spin-polarised): 83 s to 1.7 min each on 16 vCPUs.", "Of these, the runs added for the analysis of the shells (methods run: r²SCAN+U) used 27 vCPU-minutes.", "Of these, the runs added for the analysis of the band edges (methods run: r²SCAN+U) used 22 vCPU-minutes.", "A calculation may also rest on runs that weren't added for it."]}}